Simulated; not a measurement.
{"material": "amorphous SiO₂/largely crystalline HfO₂ with an oxide layer of U, at 10.9×10¹⁴ cations/cm²", "family": "thinner and thicker dipole layers between amorphous silica and largely crystalline hafnia", "design": {"dopant": "U", "codopant": null, "share": 50, "cations": 12}, "added_cations_1e14_per_cm2": {"U": 10.88}, "method": "Learned potentials made this structure. NEP89 quenched the two films, and PET-MAD relaxed them, and then, with every mass set to 25 u, melted the middle of the stack at 5000 K, held it at 3200 K for 4.5 ps, cooled it to 1400 K in 9 ps and then to 100 K, and relaxed it. r²SCAN at 500 eV (PAW, Γ point, dipole correction) then relaxed it for up to 12 steps, towards 0.12 eV/Å. Atoms tagged 0 stayed where the potentials put them, and those tagged 2 moved as one body. The undoped stacks' and crystalline oxides' values were calculated beforehand in the DFT code, with the same PAW files. A threshold shift is the vacuum step of a blank, which is the same stack with a layer of HfO₂, less this stack's. The blank's layer has as many cations as this one. What HSE06 adds to the blank is taken from a blank with eight. No cell was tested for whether bonds still join the silica to the hafnia.", "check_against_measurements": "At this dose the method failed its check. With La, Al and Y, mean shifts from the blank were 0.37 V off, where predicting no shift gives 0.29, though the three came out in the measured order. From the stack with no layer, which wasn't the check's zero, they were 0.20 V off. The measured values were interpolated or scaled from other doses, and the other elements and quantities are unchecked at this one. No measured shift was compared for U.", "limits": "There is no silicon channel, gate metal or fixed charge, and the layer was put at the interface by hand. The potentials have no explicit long-range electrostatics. PET-MAD's energies favour large dipoles more than r²SCAN's do, so it probably exaggerates differences between layers. The slab's free faces can set its gap. The melt's height is fixed by an assumed volume for each oxide, which the added thickness mostly repeats.", "note": "This is one small glass. Its step scatters from glass to glass by 0.6 to 1.2 V, depending on the layer, so only the mean of many is a prediction. A state's shares are as the DFT code divides it among the atoms, and another division would give other shares.", "zero_of_the_shifts": "The blank only adds HfO₂ to HfO₂, which should shift nothing, yet its vacuum step lies 0.41 ± 0.05 V from that of the stack with no layer, for an unknown cause. So the zero of these shifts is unsure by about that much, and those from the blank were mostly more negative than the measured ones. This layer's mean shift is negative from the blank and positive from the stack with no layer, so the calculation doesn't show which way it moves a threshold.", "threshold_shift_of_all_cells_V": {"mean": -0.301, "standard_error": 0.068, "cells": 117, "mean_from_the_stack_with_no_layer": 0.096}, "r2SCAN": {"vacuum_step_hafnia_less_silica_eV": -1.736, "slab_gap_eV": 1.215, "highest_filled_state_shares": {"Si": 0.04, "O": 0.95, "Hf": 0.0, "U": 0.01}, "lowest_empty_state_shares": {"Si": 0.0, "O": 0.12, "Hf": 0.01, "U": 0.87}, "threshold_shift_V": 0.22, "largest_force_left_eV_per_angstrom": 0.65, "dopants": {"U": {"effective_coordination_number": 4.4, "oxygen_bond_angstrom": 1.995, "share_of_its_oxygens_on_Si": 0.24, "share_of_its_oxygens_on_Hf": 0.41}}, "Si_O_Si_bridges": 40, "oxygens_on_one_Si": 16, "O_O_bonds": 0}, "structure_from_the_learned_potentials": {"cell_angstrom": [10.5, 10.5, 33.0], "elements": "Si Si O O O Si O Si Si O O Si O O Si O O O O O O Si O O Si Si Si Si O O O Si O O O O Si O Si O O O O O Si O O O Si O O Si O Si O O Si O O O Si O Si O O O O O Si O Si O Hf O Hf O O O O O O O O O Hf Hf Hf Hf O O O O O O O Hf Hf Hf O O O O O Hf Hf O O O O Hf O Hf O O O Hf O Hf Hf O Hf O O Hf O O O O Hf Hf Hf O Hf O O O O O Hf O Hf O O O O U O O O O O O O O O O O O O U O O O O U U O O O O O O O O O U O U O U O O U O U U O U O O O U", "tags": "110100111011100001001011010000100110001000000011011111000101111100111011111111111121212121222112112221222221222212122122121212212121112121111222111111111111111111111111111111111111111111111111", "positions_angstrom": [[5.553, 3.77, 12.542], [5.653, 7.456, 9.697], [6.332, 1.3, 5.36], [6.124, 2.821, 17.819], [5.314, 8.679, 8.568], [4.929, 1.329, 6.214], [1.665, 7.628, 15.481], [7.234, 3.344, 10.349], [1.673, 3.358, 10.25], [9.841, 3.925, 7.087], [1.092, 7.063, 18.226], [5.553, 10.443, 20.855], [9.808, 1.048, 12.742], [1.359, 10.039, 5.607], [8.41, 9.022, 7.554], [3.289, 8.158, 5.787], [5.456, 6.79, 6.583], [6.423, 4.41, 11.275], [3.045, 9.826, 7.8], [9.927, 9.384, 7.125], [4.356, 6.535, 10.15], [8.284, 3.799, 7.549], [9.445, 0.92, 10.144], [8.152, 0.864, 18.662], [10.483, 0.13, 6.252], [4.004, 6.196, 13.803], [7.74, 1.018, 6.134], [6.879, 6.454, 7.278], [4.402, 2.863, 6.294], [0.426, 1.409, 7.122], [9.104, 3.997, 14.394], [3.821, 6.833, 6.566], [3.861, 0.31, 5.524], [7.432, 10.219, 11.49], [4.814, 2.386, 12.052], [8.003, 7.577, 6.949], [0.567, 2.962, 7.513], [3.082, 6.84, 8.044], [9.787, 1.935, 11.387], [7.867, 2.301, 7.121], [8.279, 9.181, 9.146], [9.19, 0.723, 5.381], [6.716, 6.516, 8.897], [3.444, 5.372, 5.94], [4.472, 10.071, 8.573], [1.948, 3.514, 6.939], [9.458, 8.709, 20.037], [4.368, 0.294, 10.065], [2.856, 9.693, 6.17], [8.944, 5.833, 11.361], [8.468, 2.932, 11.409], [3.313, 5.721, 9.236], [4.499, 4.862, 13.011], [4.767, 7.611, 20.403], [8.104, 3.951, 9.141], [0.556, 2.949, 9.132], [3.469, 4.04, 6.889], [10.305, 6.343, 13.821], [7.447, 10.14, 6.916], [0.697, 3.668, 18.401], [4.573, 1.865, 10.514], [9.799, 9.22, 11.444], [9.705, 9.914, 12.921], [2.108, 4.959, 10.076], [3.98, 4.497, 8.394], [5.157, 0.792, 7.748], [3.084, 2.528, 10.169], [6.895, 4.854, 15.86], [1.155, 6.261, 14.671], [7.414, 4.981, 6.853], [8.66, 9.978, 10.506], [6.751, 3.538, 13.583], [7.681, 6.625, 23.502], [5.889, 5.361, 23.711], [7.942, 7.208, 19.966], [0.72, 7.961, 22.106], [2.32, 2.689, 23.942], [5.452, 9.054, 20.031], [9.304, 5.776, 19.833], [8.946, 3.215, 20.03], [5.87, 0.236, 23.92], [9.52, 5.426, 23.405], [2.382, 9.614, 27.631], [5.448, 1.222, 19.854], [2.38, 2.93, 26.106], [0.665, 9.048, 18.916], [5.88, 8.179, 26.111], [9.569, 9.07, 22.142], [4.13, 6.776, 25.625], [7.667, 5.169, 21.892], [9.382, 9.61, 27.636], [7.63, 9.298, 25.819], [2.38, 1.554, 27.578], [9.209, 2.519, 23.888], [2.135, 9.273, 20.137], [4.132, 0.265, 27.203], [2.377, 3.973, 22.256], [2.363, 9.298, 22.105], [2.381, 6.804, 27.581], [0.63, 9.297, 25.816], [0.633, 6.776, 25.624], [7.927, 7.853, 21.916], [0.63, 4.047, 25.813], [5.88, 2.931, 26.106], [7.632, 0.263, 27.204], [2.378, 4.362, 27.632], [7.629, 6.778, 25.625], [0.958, 5.351, 21.66], [4.129, 1.526, 25.622], [7.631, 5.514, 27.204], [0.633, 1.526, 25.62], [9.381, 2.93, 26.105], [9.398, 7.925, 23.976], [5.882, 4.359, 27.635], [5.952, 2.716, 23.987], [4.13, 5.514, 27.206], [7.632, 1.526, 25.621], [7.235, 2.392, 19.584], [0.631, 5.513, 27.203], [9.381, 6.801, 27.578], [0.552, 1.415, 23.402], [4.131, 4.048, 25.818], [9.159, 0.061, 23.508], [9.381, 8.18, 26.11], [5.904, 7.794, 23.996], [4.134, 9.3, 25.814], [9.381, 1.55, 27.574], [0.361, 0.62, 18.888], [2.382, 8.18, 26.108], [4.083, 1.294, 23.542], [0.632, 0.265, 27.202], [2.494, 7.977, 23.941], [4.162, 6.711, 23.528], [3.953, 7.864, 21.815], [5.88, 9.608, 27.64], [9.108, 6.175, 16.972], [9.381, 4.36, 27.633], [4.053, 5.297, 21.916], [9.654, 4.423, 21.478], [7.377, 6.811, 13.319], [0.731, 6.504, 23.489], [5.882, 1.548, 27.573], [7.631, 4.048, 25.816], [5.878, 6.799, 27.581], [5.687, 10.142, 13.674], [7.477, 1.248, 23.463], [2.947, 4.833, 17.834], [7.128, 2.602, 21.72], [0.598, 9.604, 13.77], [2.42, 5.381, 23.779], [6.103, 10.41, 17.176], [4.652, 7.562, 13.264], [6.036, 2.34, 9.847], [2.114, 9.59, 17.318], [5.446, 1.89, 15.347], [0.58, 2.889, 22.03], [4.168, 2.787, 22.189], [5.676, 3.858, 19.996], [1.085, 5.258, 15.947], [7.216, 3.013, 15.719], [2.92, 3.27, 20.073], [10.094, 9.537, 16.984], [8.844, 3.29, 17.19], [2.372, 0.231, 23.607], [6.206, 6.937, 16.591], [3.037, 6.66, 17.397], [7.289, 7.683, 18.156], [2.389, 6.033, 13.646], [0.662, 2.893, 11.492], [7.028, 0.069, 21.575], [6.024, 6.612, 20.539], [4.367, 6.096, 15.409], [4.217, 8.206, 16.9], [6.267, 7.988, 11.04], [8.127, 1.323, 15.761], [4.855, 10.491, 15.93], [3.278, 10.389, 14.9], [10.24, 5.031, 17.744], [0.564, 0.007, 21.934], [6.597, 8.611, 13.044], [8.516, 9.352, 13.816], [6.505, 8.374, 15.428], [1.254, 9.702, 15.631], [5.374, 5.801, 17.771], [4.175, 2.886, 18.707], [8.777, 5.086, 12.951], [3.64, 1.59, 17.436], [9.66, 1.181, 17.454], [4.244, 0.02, 21.864], [3.69, 7.093, 19.328], [0.577, 1.229, 16.057], [5.801, 4.205, 22.031]]}, "structure_after_r2SCAN": {"cell_angstrom": [10.5, 10.5, 33.0], "elements": "Si Si O O O Si O Si Si O O Si O O Si O O O O O O Si O O Si Si Si Si O O O Si O O O O Si O Si O O O O O Si O O O Si O O Si O Si O O Si O O O Si O Si O O O O O Si O Si O Hf O Hf O O O O O O O O O Hf Hf Hf Hf O O O O O O O Hf Hf Hf O O O O O Hf Hf O O O O Hf O Hf O O O Hf O Hf Hf O Hf O O Hf O O O O Hf Hf Hf O Hf O O O O O Hf O Hf O O O O U O O O O O O O O O O O O O U O O O O U U O O O O O O O O O U O U O U O O U O U U O U O O O U", "tags": "110100111011100001001011010000100110001000000011011111000101111100111011111111111121212121222112112221222221222212122122121212212121112121111222111111111111111111111111111111111111111111111111", "positions_angstrom": [[5.713, 3.594, 12.649], [5.644, 7.454, 9.695], [6.332, 1.3, 5.36], [6.399, 2.92, 17.991], [5.314, 8.679, 8.568], [4.929, 1.329, 6.214], [1.867, 7.711, 15.395], [7.266, 3.332, 10.362], [1.685, 3.366, 10.235], [9.841, 3.925, 7.087], [1.142, 7.141, 18.288], [5.498, 10.737, 20.886], [9.876, 1.036, 12.711], [1.359, 10.039, 5.607], [8.41, 9.022, 7.554], [3.289, 8.158, 5.787], [5.456, 6.79, 6.583], [6.502, 4.349, 11.386], [3.045, 9.826, 7.8], [9.927, 9.384, 7.125], [4.366, 6.511, 10.151], [8.284, 3.799, 7.549], [9.478, 0.884, 10.132], [8.298, 0.979, 18.754], [10.483, 0.13, 6.252], [4.237, 6.027, 14.057], [7.74, 1.018, 6.134], [6.879, 6.454, 7.278], [4.402, 2.863, 6.294], [0.426, 1.409, 7.122], [9.187, 4.176, 14.395], [3.821, 6.833, 6.566], [3.861, 0.31, 5.524], [7.506, 10.141, 11.534], [4.832, 2.332, 12.071], [8.003, 7.577, 6.949], [0.567, 2.962, 7.513], [3.082, 6.84, 8.044], [9.838, 1.911, 11.351], [7.867, 2.301, 7.121], [8.279, 9.181, 9.146], [9.19, 0.723, 5.381], [6.716, 6.516, 8.897], [3.444, 5.372, 5.94], [4.472, 10.071, 8.573], [1.948, 3.514, 6.939], [9.632, 8.764, 20.23], [4.372, 0.293, 10.066], [2.856, 9.693, 6.17], [9.397, 5.691, 11.169], [8.54, 2.92, 11.379], [3.31, 5.724, 9.228], [4.812, 4.675, 13.387], [4.764, 7.852, 20.514], [8.104, 3.951, 9.141], [0.556, 2.949, 9.132], [3.469, 4.04, 6.889], [10.614, 6.322, 13.695], [7.447, 10.14, 6.916], [0.885, 4.013, 18.629], [4.582, 1.862, 10.52], [9.883, 9.2, 11.438], [9.841, 9.905, 12.92], [2.104, 4.966, 10.071], [3.98, 4.497, 8.394], [5.157, 0.792, 7.748], [3.099, 2.54, 10.18], [6.799, 4.796, 15.75], [1.385, 6.277, 14.668], [7.414, 4.981, 6.853], [8.725, 9.942, 10.509], [6.935, 3.142, 13.589], [7.751, 6.973, 23.641], [5.991, 5.616, 23.75], [8.024, 7.295, 20.265], [0.81, 8.174, 22.324], [2.395, 2.933, 24.123], [5.507, 9.277, 20.201], [9.445, 5.895, 19.912], [9.078, 3.289, 20.093], [6.026, 0.505, 23.917], [9.507, 5.649, 23.57], [2.445, 9.848, 27.808], [5.313, 1.414, 19.802], [2.443, 3.164, 26.283], [0.797, 9.091, 19.033], [5.943, 8.413, 26.289], [9.685, 9.301, 22.26], [4.193, 7.01, 25.803], [7.812, 5.711, 21.849], [9.445, 9.844, 27.813], [7.693, 9.532, 25.996], [2.443, 1.788, 27.755], [9.308, 2.774, 24.117], [2.186, 9.424, 20.304], [4.195, 0.499, 27.38], [2.428, 4.228, 22.479], [2.423, 9.535, 22.272], [2.444, 7.038, 27.758], [0.694, 9.532, 25.993], [0.696, 7.011, 25.802], [7.895, 8.294, 22.097], [0.693, 4.282, 25.99], [5.944, 3.165, 26.283], [7.695, 0.498, 27.381], [2.441, 4.597, 27.81], [7.692, 7.012, 25.802], [0.959, 5.544, 21.864], [4.192, 1.761, 25.799], [7.694, 5.748, 27.382], [0.696, 1.76, 25.797], [9.444, 3.164, 26.283], [9.456, 8.18, 24.127], [5.945, 4.593, 27.812], [6.0, 2.966, 24.144], [4.193, 5.748, 27.384], [7.695, 1.76, 25.798], [7.389, 2.309, 19.964], [0.694, 5.748, 27.381], [9.444, 7.035, 27.756], [0.647, 1.638, 23.571], [4.194, 4.282, 25.995], [9.159, 0.356, 23.547], [9.444, 8.414, 26.287], [5.936, 8.034, 24.163], [4.197, 9.534, 25.992], [9.444, 1.784, 27.752], [0.47, 0.667, 18.965], [2.445, 8.414, 26.286], [4.154, 1.574, 23.679], [0.695, 0.499, 27.379], [2.585, 8.235, 24.117], [4.186, 6.986, 23.691], [3.962, 8.097, 21.935], [5.943, 9.842, 27.817], [9.026, 6.182, 17.023], [9.444, 4.595, 27.81], [4.044, 5.578, 22.046], [9.667, 4.607, 21.578], [7.758, 6.778, 13.031], [0.735, 6.699, 23.673], [5.945, 1.782, 27.75], [7.694, 4.282, 25.993], [5.941, 7.033, 27.758], [5.841, 9.906, 14.081], [7.576, 1.642, 23.624], [3.209, 5.067, 17.914], [7.512, 3.155, 22.049], [0.719, 9.654, 13.798], [2.466, 5.618, 23.972], [6.352, 10.333, 17.138], [5.009, 7.345, 13.564], [6.047, 2.353, 9.863], [2.307, 9.407, 17.389], [5.649, 1.909, 15.524], [0.658, 3.092, 22.211], [4.223, 3.075, 22.333], [5.921, 3.938, 20.196], [1.207, 5.428, 16.057], [7.408, 3.02, 15.688], [3.199, 3.286, 19.904], [10.236, 9.604, 17.056], [9.133, 3.347, 17.164], [2.462, 0.494, 23.764], [6.538, 6.884, 16.823], [3.159, 6.867, 17.396], [7.418, 7.779, 18.483], [2.646, 5.891, 13.723], [0.686, 2.911, 11.496], [7.024, 0.717, 21.379], [5.968, 6.799, 20.758], [4.335, 6.018, 15.696], [4.613, 8.264, 16.873], [6.17, 8.011, 11.083], [8.396, 1.35, 15.82], [4.936, 10.517, 16.094], [3.3, 10.5, 15.052], [10.317, 5.19, 17.844], [0.65, 0.235, 22.105], [6.773, 8.543, 13.051], [8.649, 9.343, 13.816], [7.145, 7.922, 15.476], [1.358, 9.746, 15.696], [5.724, 5.804, 18.022], [4.444, 3.045, 18.585], [9.098, 5.092, 12.798], [3.856, 1.582, 17.439], [9.804, 1.277, 17.527], [4.297, 0.294, 21.998], [3.787, 7.383, 19.332], [0.786, 1.222, 16.137], [5.873, 4.598, 22.031]]}, "run_times": ["melt and quench of 2 cells with the learned potential PET-MAD, 64 runs (192 atoms): 3,184 to 7,906 s each on 4 vCPUs (AMD EPYC, Intel Xeon).", "r²SCAN relaxation, 128 runs (192 atoms): 1,016 to 10,690 s each on 16 vCPUs (AMD EPYC, Intel Xeon).", "HSE06 single point, 4 runs (192 atoms): 844 to 1,442 s each on 16 vCPUs (AMD EPYC)."]}